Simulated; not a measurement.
{"formula": "Sr3AtO7", "space_group": "Cm", "property": "relaxed structure and formation energy", "method": {"name": "r²SCAN", "program": "our DFT code", "known_error": "On oxides and halides in our tests, it missed measured formation enthalpies by 0.07 eV per atom and volumes by 1% on average."}, "notes": ["A learned potential took the relaxation's first steps, and DFT finished it. No distortion of lower symmetry was looked for, except any that an order of spins or orbitals brings, so the crystal may be unstable against one.", "The values with spin–orbit coupling rest on a further run, with no atom moved and the spins started along c. All the others leave it out. In our tests on six compounds, our DFT code and VASP differed by 0.01 eV per atom on average in the coupling's effect on the formation energy.", "The hull is built from a list of measured and predicted phases of these elements, in the same method. Most of those were relaxed by a learned potential and then loosely by DFT, which in a few left the potential's cell as it was.", "A label such as Sr1 counts that element's sites, in the structure's order.", "Our list of phases has no other structure of this formula, so none was compared.", "Nearly all the compounds of At from which the hull is built are copies of like elements' compounds, so a missing competing phase is likelier than usual.", "Spin–orbit coupling, left out unless a result names it, is strong in At. In our r²SCAN tests it raised four astatides' formation energies by 0.2 eV per At atom, lowered KAtF₄'s by as much, and narrowed the astatides' gaps by up to 0.9 eV.", "Astatine has no stable isotope, so this crystal is radioactive.", "Where the moments lie on non-metals, the gap in r²SCAN can be far narrower than a hybrid functional's.", "r²SCAN can choose the wrong magnetic order, or give one to a crystal that really has none."], "caution": "Some of these results are doubtful; see the notes after them.", "values": {"formation_energy_eV_per_atom": -1.815, "energy_above_hull_meV_per_atom": 110, "band_gap_eV": 1.03, "gap_is_direct": false, "least_direct_gap_eV": 1.15, "density_g_per_cm3": 5.42, "volume_Å3_per_atom": 16.3, "magnetic_order": "ferromagnetic", "kind_of_order_is_decided_in_this_method": false, "net_moment_μB_per_formula_unit": 1.0, "formation_energy_with_spin_orbit_eV_per_atom": -1.746, "band_gap_with_spin_orbit_eV": 1.07, "dimensions_of_bonding": 3, "is_polar": true, "nearest_neighbours_Å": {"At–O": 2.0, "Sr–O": 2.36}, "neighbours": {"Sr1": "7 O (3 at 2.42 to 2.45 and 4 at 2.88 to 2.92 Å)", "Sr2": "7 O at 2.36 to 2.60 Å", "At": "6 O (2 at 2.00, 3 at 2.01 and 1 at 2.02 Å)", "O1, O2 and O4": "1 At at 2.01 to 2.02 Å and 3 Sr at 2.44 to 2.88 Å", "O3": "3 Sr (2 at 2.36 and 1 at 2.42 Å)", "O5": "1 At at 2.00 Å and 3 Sr (1 at 2.52, 1 at 2.59 and 1 at 2.92 Å)"}, "shortest_distances_of_other_pairs_Å": {"Sr–Sr": 3.55}, "lowest_mixture_of_other_formulas": [{"formula": "Sr3AtO6", "space_group": "R-3", "share_of_atoms": 0.909, "formation_energy_eV_per_atom": -2.114, "structure_is_by_analogy": true}, {"formula": "O2", "space_group": "C2/m", "share_of_atoms": 0.091, "formation_energy_eV_per_atom": -0.028, "structure_is_from": "the Materials Project"}], "energy_above_that_mixture_meV_per_atom": 110}, "structure": {"cell": {"a": 8.293, "b": 8.046, "c": 6.388, "beta": 122.75}, "sites": [["Sr", "2a", 0, 0, 0], ["Sr", "4b", 0.0015, 0.2796, 0.5124], ["At", "2a", 0.4974, 0, 0.0088], ["O", "2a", 0.3427, 0, 0.1664], ["O", "2a", 0.6607, 0, 0.8622], ["O", "2a", 0.9847, 0, 0.6112], ["O", "4b", 0.149, 0.3143, 0.2453], ["O", "4b", 0.3435, 0.179, 0.7646]], "relaxed_in": "r²SCAN", "before_relaxation": {"source": "a guess, made by putting other elements into another crystal's structure, with its cell estimated from like compounds, by learned potentials and a fit to DFT's volumes", "space_group": "Cm", "cell": {"a": 8.263, "b": 8.036, "c": 6.367, "beta": 121.45}, "sites": [["Sr", "2a", 0, 0, 0], ["Sr", "4b", 0.0026, 0.2747, 0.523], ["At", "2a", 0.4979, 0, 0.0194], ["O", "2a", 0.3479, 0, 0.1903], ["O", "2a", 0.6581, 0, 0.8616], ["O", "2a", 0.9894, 0, 0.6243], ["O", "4b", 0.1482, 0.3087, 0.2496], ["O", "4b", 0.3461, 0.1851, 0.7808]]}}, "notes_on_the_results": {"notes": ["Another state ties with parallel spins, which are shown by convention.", "The lowest orders that were compared lie within 1 meV per magnetic atom of each other, so in this method the crystal would order only below about 10 K, if at all, unless other pairs of spins couple more strongly.", "Through its 7 O, each Sr shares edges with 6 Sr and 2 At, and corners with 2 Sr and 2 At. Through its 6 O, At shares edges with 6 Sr, and corners with 6 Sr.", "The formation energy is relative to fcc Sr (ferromagnetic in r²SCAN, unlike the real metal; the moments lower that metal by about 8 meV per Sr atom), solid At₂ (a calculated form, as the solid has never been made) and O₂ molecules.", "The relaxed crystal is itself among the listed phases, one built by analogy with a form of Sr₃IO₇.", "The magnetic order is undecided, since the lowest states are too close to rank with confidence.", "The gap depends on the order: in r²SCAN and on the same k-points, another state, with opposed spins and no net moment, has a gap that is 0.08 eV wider.", "The band gap is indirect, from the zone-boundary point k = (0, 0, 0.5) to Γ. Both edges of the gap belong to the minority spin. The least direct gap within one spin lies at Γ. Here k is in the reciprocal axes of the conventional cell."]}, "run_times": {"relaxation_and_ground_state": ["The learned potential PET-MAD, first guess at the structure, which DFT may not use (11 atoms): 12 s on 4 vCPUs (AMD EPYC).", "Our DFT code, r²SCAN single point, 10 runs: from 5 s (11 atoms, 36 k-points, light settings) to 55 s (11 atoms, 60 k-points, spin-polarised) on 4 vCPUs, summing to 4.5 min.", "Our DFT code, r²SCAN single point, 5 runs (spin-polarised): from 6 s (22 atoms, 24 k-points, light settings) to 33 s (11 atoms, 245 k-points) on 16 vCPUs, summing to 2.0 min.", "Our DFT code, r²SCAN relaxation (11 atoms, 100 k-points, spin-polarised, 10 steps): 1.8 min on 16 vCPUs (Intel Xeon).", "Our DFT code, r²SCAN single point with band energies, 2 runs (11 atoms, 256 k-points, spin-polarised): 39 s (bands at 10 k-points) and 58 s (bands at 116 k-points) on 16 vCPUs (Intel Xeon).", "Our DFT code, r²SCAN single point with band energies (11 atoms, 36 k-points, bands at 15 k-points, spin-polarised): 55 s on 4 vCPUs (Intel Xeon).", "Our DFT code, r²SCAN+SOC single point with band energies (11 atoms, 36 k-points, bands at 15 k-points): 91 s on 16 vCPUs (Intel Xeon).", "Together these used 2.2 vCPU-hours."]}}